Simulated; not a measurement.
{"formula": "Na6PoO5", "space_group": "I4mm", "property": "refractive index and optical absorption", "method": {"name": "r²SCAN by independent particles, moved to HSE06's gap, without excitons, local fields, phonons or spin–orbit coupling", "program": "dft", "known_error": "In our tests on 54 crystals with direct gaps over 1.2 eV, it missed the refractive index measured below the gap by 3% on average, while Abbe numbers were about a quarter too high, and absorption near the edge was often only half the measured."}, "notes": ["If p, d or f levels of Po form a band edge, spin–orbit coupling mixes them, which can brighten a weak or forbidden transition, though not one that parity forbids, and can shrink the spread between polarisations.", "The onsets share the error of HSE06's gap. We have no test against measurement on compounds of Po or At, and in our tests on 56 of Tl, Pb or Bi, HSE06 without spin–orbit coupling missed the measured gap by 0.5 eV on average, and was usually too wide.", "Coordinates of k are in the reciprocal axes of the conventional cell.", "The remaining notes are on the crystal's structure and ground state.", "Nearly all the compounds of Po from which the hull is built are copies of like elements' compounds, so a missing competing phase is likelier than usual.", "Without spin–orbit coupling, the gap in r²SCAN of a compound of Pb, Bi or Po can be far wider than the real one, as it is in PbTe and Bi₂Te₃.", "With spin–orbit coupling a gap in r²SCAN is usually too narrow, so it needn't be nearer the real one than the gap without."], "caution": "Some of these results are doubtful; see the notes after them.", "structure": {"cell": {"a": 7.864, "c": 5.515}, "sites": [["Na", "4b", 0, 0.5, 0], ["Na", "8c", 0.199, 0.199, 0.0947], ["Po", "2a", 0, 0, 0.6566], ["O", "2a", 0, 0, 0.2719], ["O", "8d", 0.2752, 0, 0.7579]], "relaxed_in": "r²SCAN", "starting_structure": "a guess, made by putting other elements into another crystal's structure, with its cell estimated from like compounds, by learned potentials and a fit to DFT's volumes"}, "values": {"refractive_index_at_long_wavelengths": 1.9, "electronic_permittivity": 3.62, "refractive_index_at_589_nm": 2.0, "refractive_index_at_589_nm_by_polarisation": {"across c": 1.99, "along c": 2.02}, "birefringence_at_long_wavelengths": 0.0, "birefringence_at_589_nm": 0.035, "abbe_number": 11, "onset_of_direct_absorption_at_1_per_μm_eV": 3.23, "onset_above_band_gap_eV": 0.15, "onset_of_direct_absorption_at_10_per_μm_eV": 3.3, "direct_absorption_at_589_nm_per_μm": 0, "efficiency_of_an_ideal_solar_cell_0.5_μm_thick_by_direct_absorption_percent": 2.5}, "ground_state": {"method": "r²SCAN", "program": "dft", "energy_above_hull_meV_per_atom": 25, "magnetic_order": "none"}, "notes_on_the_results": {"notes": ["Every transition is moved up by 0.61 eV, which makes the least direct gap 3.23 eV, as in HSE06. The band gap in HSE06 is 3.08 eV, and without phonons nothing is absorbed between the two.", "The transition across r²SCAN's least direct gap, at the zone-boundary point k = (0.5, 0.5, 0.5), is weak: its Kane energy 2|p|²/m is 0.87 eV, as a mean over polarisations (0.00 across c and 2.6 along c). The first transition at that point whose mean Kane energy is 1 eV or more lies 1.17 eV higher. But absorption is strong just above that gap, so the transition across the least direct gap doesn't describe the edge.", "Some polarisation reaches 1 per μm at 3.23 eV, and at 3.81 eV all of them do, a spread of 0.58 eV. By axis, it is first reached at 3.81 eV across c and 3.23 eV along c.", "Up to 10 eV, the mean ε₂, smoothed by 0.1 eV, has 7 peaks, of which the lowest in energy and the most prominent are 2.0 at 3.4 eV, 2.7 at 4.0 eV, 4.5 at 6.3 eV and 2.7 at 8.9 eV.", "Sunlight (AM1.5G) offers 1.4 mA/cm² above the band gap of 3.08 eV, of which a film 500 nm thick on a mirror, with no reflection at its front, absorbs 1.0 by direct transitions. With only the radiative loss of a perfect absorber with that gap, a film's efficiency would be 2.5%.", "Spin–orbit coupling, which is left out, narrows the least direct gap by 0.56 eV, and may move the onsets by as much. The Abbe number would be lower, with the edge so near to blue light. A solar cell's efficiency could be far from this one."]}, "run_times": {"this_property": ["HSE06 single point with band energies (12 atoms, 4×4×4 k-mesh, bands at 1 k-point): 17 s on 16 vCPUs (Intel Xeon).", "r²SCAN single point with independent-particle optics, 2 runs (12 atoms, 96 k-points): 22 s (1 k-point for the optics, 20 empty bands) and 3.1 min (37 empty bands, k·p interpolation between the k-points) on 4 vCPUs (Intel Xeon).", "Together these used 18 vCPU-minutes."]}}